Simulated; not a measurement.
{"formula": "ZnInAlTe4", "space_group": "I-4", "property": "lattice thermal conductivity", "of": {"temperature_K": 600}, "method": {"name": "the phonons' Boltzmann equation with three-phonon, four-phonon and isotope scattering, and wave-like tunnelling between branches, on forces from r²SCAN+rVV10", "program": "The DFT code, phono3py 4.13 and FourPhonon 1.3, with our own scripts for the force constants", "known_error": "In our test of r²SCAN near 300 K on 44 crystals that are bonded in three dimensions, it lay typically 13% above single crystals' measured values and 50% above polycrystals', and one in ten was off by a factor of 2."}, "notes": ["In and Al are ordered here on sites with like surroundings, over which a real sample may mix them at random. The conductivity is the ordered model's. Scattering by disorder is left out, so the disordered alloy's may be several times lower, above all where it mixes unlike masses.", "The conductivity is a mean over directions, for the perfect lattice as it is at 0 K, whether or not that survives to this temperature.", "The force constants were fitted to the forces in 206 randomly displaced supercells, with Born charges found by perturbation theory with r²SCAN.", "The strongest bonds set the cubic forces' share, which says little of a loosely held atom.", "The carriers' medians are weighted by the heat that each mode carries, and that of the free path needn't be the product of the other two. These medians follow whichever modes still carry the heat, so more scattering can raise them.", "Branches are counted from the lowest at each wavevector.", "The phonons' mesh has 1,694 wavevectors, and a listed mode's share of the heat is that of all its equivalent wavevectors together. The modes nearest Γ also stand for the longer waves that the mesh misses, so their shares, and those of the lowest frequencies, depend on the mesh. The four-phonon rates are sampled at random, so the lifetime and share of a mode that is scattered mostly that way can be far off.", "Tunnelling between branches is in the conductivity, and is left out of the shares of the heat and of the medians.", "Wavevectors q are in the reciprocal axes of the conventional cell.", "The values leave out spin–orbit coupling.", "The remaining notes are on the crystal's structure and ground state.", "The gap in r²SCAN+rVV10 is typically 20 to 30% too narrow, by our tests.", "With spin–orbit coupling a gap in r²SCAN+rVV10 is usually too narrow, so it needn't be nearer the real one than the gap without."], "caution": "Some of these results are doubtful; see the notes after them.", "values": {"conductivity_W_per_m_K": 2.2, "conductivity_by_axis_W_per_m_K": {"a": 2.1, "b": 2.1, "c": 2.4}, "isotopically_pure_conductivity_W_per_m_K": 2.2, "conductivity_in_100_nm_grains_W_per_m_K": 1.5, "conductivity_by_axis_within_one_100_nm_grain_W_per_m_K": {"a": 1.4, "b": 1.4, "c": 1.6}, "frequency_below_which_heat_is_carried_in_100_nm_grains_cm-1": {"50%": 35, "90%": 64}, "percent_of_heat_by_the_lowest_three_branches_in_100_nm_grains": 81, "lattice_thermal_diffusivity_mm2_per_s": 1.7, "isochoric_heat_capacity_MJ_per_m3_K": 1.28, "heat_carriers": {"median_free_path_nm": 45, "median_speed_km_per_s": 1.8, "median_lifetime_ps": 24, "percent_of_heat_capacity_that_carries_half_the_heat": 1.2}, "frequency_below_which_heat_is_carried_cm-1": {"50%": 30, "90%": 58}, "percent_of_heat_by_frequency_cm-1": {"0 to 10": 4, "10 to 20": 20, "20 to 30": 25, "30 to 40": 26, "40 to 50": 12, "50 to 60": 4, "60 to 70": 5, "over 70": 4}, "percent_of_heat_by_branch": {"1": 34, "2": 30, "3": 23, "4": 2, "5": 2, "6": 2, "7 to 21": 7}, "modes_that_carry_the_most_heat": [{"branch": 3, "at": "q = (1/11, 0, 0)", "equivalent_wavevectors": 4, "frequency_cm-1": 15, "speed_km_per_s": 3.0, "lifetime_ps": 82, "percent_of_heat": 3.1}, {"branch": 3, "at": "q = (1/11, 0, 1/7)", "equivalent_wavevectors": 8, "frequency_cm-1": 22, "speed_km_per_s": 3.3, "lifetime_ps": 41, "percent_of_heat": 3.0}, {"branch": 1, "at": "q = (1/11, 0, 1/7)", "equivalent_wavevectors": 8, "frequency_cm-1": 9, "speed_km_per_s": 1.5, "lifetime_ps": 140, "percent_of_heat": 2.1}, {"branch": 1, "at": "q = (1/11, 0, 0)", "equivalent_wavevectors": 4, "frequency_cm-1": 10, "speed_km_per_s": 2.1, "lifetime_ps": 110, "percent_of_heat": 2.0}, {"branch": 2, "at": "q = (1/11, 0, 0)", "equivalent_wavevectors": 4, "frequency_cm-1": 11, "speed_km_per_s": 2.2, "lifetime_ps": 90, "percent_of_heat": 1.8}, {"branch": 3, "at": "q = (1/11, 1/11, 1/7)", "equivalent_wavevectors": 8, "frequency_cm-1": 29, "speed_km_per_s": 3.3, "lifetime_ps": 26, "percent_of_heat": 1.7}, {"branch": 2, "at": "q = (1/11, 0, 1/7)", "equivalent_wavevectors": 8, "frequency_cm-1": 15, "speed_km_per_s": 2.2, "lifetime_ps": 47, "percent_of_heat": 1.6}, {"branch": 2, "at": "q = (1/11, 1/11, 1/7)", "equivalent_wavevectors": 8, "frequency_cm-1": 14, "speed_km_per_s": 1.9, "lifetime_ps": 72, "percent_of_heat": 1.6}], "heat_capacity_weighted_anharmonic_linewidth_percent_of_frequency": 2.6, "that_linewidth_without_four_phonon_scattering_percent": 1.4, "cubic_forces_at_classical_thermal_displacements_percent_of_harmonic": 27, "four_phonon_percent_of_heat_carrying_phonons_scattering": 16, "tunnelling_percent_of_conductivity": 4}, "structure": {"cell": {"a": 6.145, "c": 11.891}, "sites": [["Zn", "2a", 0, 0, 0], ["In", "2b", 0, 0, 0.5], ["Al", "2c", 0, 0.5, 0.25], ["Te", "8g", 0.2279, 0.2502, 0.8618]], "relaxed_in": "r²SCAN+rVV10", "starting_structure": "a calculated one, made by putting other elements into a structure from the Materials Project or the Crystallography Open Database and relaxing it with the learned potential PET-OMat"}, "ground_state": {"method": "r²SCAN+rVV10", "program": "dft", "energy_above_hull_meV_per_atom": 0, "magnetic_order": "none"}, "notes_on_the_results": {"notes": ["The conductivity would be 20% higher without four-phonon scattering, and 1% lower in the relaxation-time approximation.", "Our own correction for the longest sound waves, which phono3py's mesh samples poorly, gives 9% of the conductivity.", "The grains' walls are taken to scatter every phonon. The conductivity in grains includes 0.08 W/(m K) of tunnelling, which was calculated again with the walls' scattering added to the modes' widths. The values by axis within one grain include tunnelling.", "Tunnelling isn't calculated again for the mean values without four-phonon scattering and with one isotope of each element, but is held at 0.08 W/(m K).", "By the fitted force constants, the lowest optical mode at Γ is 57 cm⁻¹, moving the atoms mostly perpendicular to c, with 73% of its kinetic energy on Te and 18% on In; and the lowest mode of the waves that double the cell, at q = (1/2, 1/2, 0), is 33 cm⁻¹, with 68% of its kinetic energy on Te and 18% on In. Under 40 cm⁻¹ the fit can be off by tens of cm⁻¹, and can hide a weak instability. A mode can be low because its atoms are heavy, so these shares needn't show which atom is held most loosely.", "A separate calculation of its harmonic spectrum, by frozen waves, found no imaginary mode at its own wavevectors."]}, "run_times": {"this_property": ["Drawing of randomly displaced supercells: 2 s on 4 vCPUs (AMD EPYC).", "r²SCAN+rVV10 single point, 156 runs: from 7 s (28 atoms, 2×2×2 k-mesh) to 19 s (35 atoms, 12 k-points) on 16 vCPUs, summing to 28 min.", "r²SCAN+rVV10 single point, 54 runs (21 atoms): from 14 s (9 k-points) to 24 s (12 k-points) on 4 vCPUs (AMD EPYC), summing to 17 min.", "r²SCAN DFPT permittivity and Born charges with their ground state (7 atoms, 75 k-points, 7×7×7 k-mesh for the density and further k-points of its own for the field's response): 45 s on 16 vCPUs (AMD EPYC).", "phono3py and FourPhonon, phonon Boltzmann transport with three-phonon scattering and randomly sampled four-phonon processes, after a fit of force constants to given forces (7 atoms, 1,694 three-phonon q-points): 4.7 min on 16 vCPUs (AMD EPYC).", "Together these used 10 vCPU-hours."]}}